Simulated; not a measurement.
{"material": "amorphous Si₉₂O₈ at 2.261 g/cm³", "nominal_atomic_percent": {"O": 8.0, "Si": 92.0}, "how_its_cells_were_made": "Learned potentials (NEPs) cooled 6 melts of about 100 atoms (starting temperature 2400 to 2700 K) at 4.3 to 300 K/ps, at the stated density. Of several coolings of each, the amorphous one of lowest energy was annealed by the learned potential PET-MAD. The amorphous ones were 5 from NEP89 and 1 from the NEP fitted to PBEsol. VASP, in r²SCAN+rVV10 without spin, then relaxed each glass's atoms at 0 K. Springs hindered gas molecules from forming while it was hot. The density is an input. So fast a quench leaves far more dangling bonds than a real film has, and the composition may really crystallise or unmix.", "cell": "Number 6 of 6. One cell's values scatter about the glass's.", "atoms_in_the_cell": {"O": 8, "Si": 92}, "structure": {"method": "A learned potential's quench, last relaxed in r²SCAN+rVV10 by our DFT code.", "cubic_cell_side_angstrom": 12.582, "positions_angstrom": {"O": [[1.51, 4.55, 2.14], [11.47, 1.24, 3.82], [12.27, 3.78, 3.83], [0.66, 2.02, 2.07], [1.59, 5.53, 4.58], [12.21, 6.29, 2.98], [1.51, 2.08, 4.51], [12.31, 3.77, 0.41]], "Si": [[6.45, 5.09, 8.95], [7.1, 12.29, 9.59], [10.87, 6.54, 12.12], [2.68, 11.88, 5.75], [5.53, 6.93, 10.03], [5.65, 9.26, 6.99], [5.4, 3.12, 9.64], [0.61, 5.07, 3.39], [8.47, 0.77, 5.06], [3.51, 6.84, 0.5], [9.06, 7.57, 0.53], [11.12, 7.16, 3.9], [0.07, 7.59, 10.87], [10.5, 1.1, 9.02], [3.0, 6.12, 7.37], [7.64, 7.87, 4.27], [2.32, 0.69, 9.11], [3.56, 11.31, 9.69], [3.24, 9.82, 6.61], [11.67, 7.21, 8.66], [4.15, 6.26, 2.73], [4.89, 10.0, 3.64], [3.03, 2.7, 4.9], [5.98, 9.38, 1.71], [0.41, 10.41, 8.44], [0.25, 3.59, 7.65], [1.11, 0.94, 11.13], [6.31, 12.35, 11.9], [12.53, 9.98, 10.75], [6.4, 1.59, 5.87], [9.77, 2.33, 6.17], [6.32, 7.12, 2.5], [9.22, 3.2, 11.74], [8.25, 6.89, 6.35], [5.39, 5.88, 12.09], [12.03, 5.66, 6.97], [8.59, 4.4, 9.73], [4.85, 3.54, 11.97], [0.17, 2.22, 3.61], [8.74, 11.06, 5.26], [3.25, 7.28, 9.41], [7.78, 3.58, 1.03], [0.78, 11.55, 12.37], [10.29, 10.62, 11.05], [6.6, 3.82, 4.99], [4.56, 1.1, 0.42], [11.82, 1.55, 7.13], [3.19, 2.9, 9.0], [11.32, 1.75, 11.08], [3.96, 9.17, 0.53], [9.44, 8.27, 2.78], [7.58, 10.99, 0.83], [9.06, 4.04, 4.66], [11.08, 12.29, 12.56], [6.96, 8.79, 10.09], [5.64, 2.8, 1.6], [9.37, 10.28, 7.38], [2.59, 3.8, 7.0], [5.71, 10.51, 9.03], [9.59, 3.52, 2.44], [6.44, 5.49, 6.62], [12.0, 9.15, 4.85], [12.14, 3.86, 9.93], [3.4, 11.79, 3.45], [0.98, 12.49, 7.31], [10.25, 10.35, 3.54], [2.59, 2.57, 12.13], [11.43, 9.16, 7.24], [1.8, 4.16, 10.53], [9.89, 1.29, 3.15], [4.64, 4.0, 3.46], [1.1, 3.29, 1.14], [4.34, 0.78, 5.01], [9.35, 11.69, 9.22], [7.86, 8.6, 7.92], [6.71, 1.64, 8.31], [6.72, 9.91, 5.02], [8.44, 9.43, 11.87], [10.79, 4.39, 0.53], [10.48, 5.7, 9.98], [1.73, 8.7, 5.18], [2.52, 9.45, 8.77], [2.77, 11.19, 1.13], [7.37, 5.91, 0.8], [1.28, 6.55, 5.89], [3.76, 7.98, 4.24], [4.78, 7.13, 6.25], [2.07, 6.4, 11.23], [10.17, 5.88, 5.6], [9.67, 11.92, 1.84], [4.35, 11.04, 11.83], [8.86, 2.6, 8.3]]}}, "density": {"method": "It's an input.", "g_per_cm3": 2.26}, "pressure": {"method": "The static pressure at that density, in r²SCAN+rVV10 by our DFT code.", "known_error": "It was within 1.5 GPa of VASP's in 19 films. It depends on the quench, and isn't a prediction of a deposited film's stress.", "gpa": -0.5}, "thermal_conductivity": {"method": "Calculated by the harmonic theory of Allen and Feldman, in r²SCAN+rVV10 without spin, by our plane-wave PAW DFT code. That relaxed the cell's atoms again at its volume, to 0.003 eV/Å, and found its force constants by perturbation theory, at 500 eV and the k-point (¼, ¼, ¼). They were interpolated to 4×4×4 wavevectors. The long-ranged forces of the Born charges are left out in this cell, where the filled and empty levels at that k-point, which may be a defect's, lie within 0.5 eV, and the levels there are smeared by 0.05 eV. A mode's diffusivity sums its couplings to the others by the heat flux, and we gave that sum's delta function a Gaussian's standard deviation of 1.1 meV, which is four spacings of the lower half of the modes. The modes have Bose–Einstein statistics, and the structure is frozen at every temperature. Anharmonicity, the long free paths of sound waves, any electrons' heat and a film's interfaces are left out.", "known_error": "It failed its check, and can read far too low. For 17 films of silicon nitride, silicon and carbon at room temperature, it gave a median 0.7 of the measured value, and 0.4 to 1.0 for eight in ten. It told them apart no better than one constant does. Hydrogenated silicon came out at a third of the measured value, and a bulk diamond-like carbon at under a tenth. Three carbon films read 0.8 to 1.5 at room temperature, and 0.4 to 0.9 at 100 K.", "cautions": ["Some of these results are doubtful; see the notes after them."], "at_300_k_w_per_m_k": 0.685, "along_x_y_and_z_at_300_k_w_per_m_k": [0.7, 0.687, 0.669], "by_temperature_w_per_m_k": {"100 K": 0.417, "150 K": 0.545, "200 K": 0.617, "250 K": 0.659, "300 K": 0.685, "400 K": 0.714, "500 K": 0.729, "600 K": 0.737}, "notes_on_the_results": {"cautions": ["In this cell, halving or doubling the Gaussian changes the value at 100 K by 13%."]}}, "run_times": ["r²SCAN+rVV10 relaxation, perturbation theory and Allen–Feldman sums in our DFT code (100 atoms): 1,554 s on 16 vCPUs (AMD EPYC)."]}